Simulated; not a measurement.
{"formula": "YAgSnSe3", "space_group": "Cmcm", "property": "large polarons", "method": {"name": "r²SCAN, by Fröhlich's model and Feynman's solution of it, from the band masses, the Born charges and the vibrations at Γ", "program": "dft", "known_error": "In our tests on six simple semiconductors and halides, the electrons' coupling lay within 20% of the value that follows from measurements in five (listed by Devreese, arXiv:cond-mat/0004497) and was half of it in CuCl (whose measured phonon we took from memory), and holes, edges of d or f bands and compounds of Pb, Bi or Po weren't tested."}, "notes": ["The values leave out spin–orbit coupling.", "The remaining notes are on the crystal's structure and ground state.", "r²SCAN puts Cu's and Ag's filled d levels too high, so such a compound's gap is typically 0.6 to 1.1 eV too narrow, and can close."], "caution": "Some of these results are doubtful; see the notes after them.", "values": {"electron_frohlich_coupling": null, "electron_polaron_binding_meV": null, "electron_polaron_mass_m_e": null, "hole_frohlich_coupling": null, "hole_polaron_binding_meV": null, "hole_polaron_mass_m_e": null, "mean_longitudinal_polar_phonon_meV": null}, "structure": {"cell": {"a": 4.114, "b": 13.544, "c": 10.736}, "sites": [["Ag", "4c", 0, 0.4705, 0.25], ["Y", "4a", 0, 0, 0], ["Sn", "4c", 0, 0.7569, 0.25], ["Se", "4c", 0, 0.0962, 0.25], ["Se", "8f", 0, 0.3569, 0.0562]], "relaxed_in": "r²SCAN", "starting_structure": "a calculated one from the Open Quantum Materials Database"}, "ground_state": {"method": "r²SCAN", "program": "dft", "energy_above_hull_meV_per_atom": 91, "magnetic_order": "none"}, "notes_on_the_results": {"notes": ["A vibration at Γ is imaginary, at 68i cm⁻¹, so the crystal would distort. That vibration's kinetic energy is 67% Sn and 27% Se. The model can't be solved with that vibration. ε∞, which doesn't depend on the vibrations, is 11.31."]}, "run_times": {"this_property": ["r²SCAN DFPT Γ-point phonons, permittivity and Born charges with their ground state (12 atoms, 81 k-points, 300-point k-mesh for the density and further k-points of its own for the field's response): 3.2 min on 16 vCPUs (Intel Xeon).", "r²SCAN single point with band energies (12 atoms, 48 k-points, bands at 91 k-points): 18 s on 16 vCPUs (Intel Xeon).", "r²SCAN single point with band energies (12 atoms, 48 k-points, bands at 56 k-points): 36 s on 4 vCPUs (Intel Xeon).", "Together these used 58 vCPU-minutes."]}}